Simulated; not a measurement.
{"formula": "Ca2YPaN4", "space_group": "P2/m", "property": "effective masses", "method": {"name": "r²SCAN without spin–orbit coupling or phonons, as the bare bands' conductivity masses, averaged over each edge's carriers at 300 K", "program": "The DFT code and BoltzTraP2 26.3.1", "known_error": "We have no test on f bands, whose masses depend strongly on the functional."}, "notes": ["A carrier's mass is the harmonic mean over directions.", "The distance to the next band is the least at one k-point, among the states within 0.1 eV of the edge.", "In reality an actinide's 5f bands are much changed by spin–orbit coupling and by correlation, which are left out, so the figures for any edge that is made of them are only a rough guide.", "Coordinates of k are in the reciprocal axes of the conventional cell.", "The remaining notes are on the crystal's structure and ground state.", "Few compounds of Pa have been made, so a missing competing phase is likelier than usual.", "The gap in r²SCAN is typically 20 to 30% too narrow, by our tests.", "With spin–orbit coupling a gap in r²SCAN is usually too narrow, so it needn't be nearer the real one than the gap without."], "structure": {"cell": {"a": 6.028, "b": 3.54, "c": 6.029, "beta": 109.02}, "sites": [["Ca", "1a", 0, 0, 0], ["Ca", "1e", 0.5, 0.5, 0], ["Y", "1f", 0, 0.5, 0.5], ["Pa", "1g", 0.5, 0, 0.5], ["N", "2m", 0.2573, 0, 0.7187], ["N", "2n", 0.2694, 0.5, 0.2797]], "relaxed_in": "r²SCAN", "starting_structure": "a calculated one from the Alexandria database"}, "values": {"electron_mass_mₑ": 0.55, "electron_masses_by_direction_mₑ": {"at 3° from [101]": 0.38, "along b": 0.45, "at 3° from [10−1]": 1.8}, "electron_density_of_states_mass_mₑ": 0.66, "effective_density_of_conduction_states_at_300_K_per_cm3": 1.3e+19, "conduction_bottom_at": "Γ", "distance_to_the_next_conduction_band_eV": 0.83, "hole_mass_mₑ": 1.1, "hole_masses_by_direction_mₑ": {"at 2° from the normal to the bc plane": 0.72, "along b": 1.4, "at 2° from c": 1.8}, "hole_density_of_states_mass_mₑ": 1.9, "effective_density_of_valence_states_at_300_K_per_cm3": 6.7e+19, "valence_top_at": "zone-boundary point k = (0.5, 0, −0.5)", "distance_to_the_next_valence_band_eV": 0.17}, "ground_state": {"method": "r²SCAN", "program": "dft", "energy_above_hull_meV_per_atom": 11, "magnetic_order": "none"}, "run_times": {"this_property": ["r²SCAN single point with band energies (8 atoms, 80 k-points, bands at 126 k-points): 20 s on 4 vCPUs (Intel Xeon).", "r²SCAN single point with band energies, 4 runs (8 atoms, 80 k-points): from 5 s (bands at 279 k-points) to 8 s (bands at 320 k-points) on 16 vCPUs, summing to 25 s.", "BoltzTraP2, band interpolation and Boltzmann transport (8 atoms, 5 bands, 639 irreducible k-points): 9 s on 4 vCPUs (Intel Xeon).", "Together these used 8.6 vCPU-minutes."]}}